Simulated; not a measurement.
{"formula": "Si3N4", "space_group": "P6_3/m", "property": "vacancy", "of": {"defect": "N vacancy", "site": ["N", "6h", 0.3303, 0.2991, 0.25], "charge": 0}, "method": {"name": "r²SCAN supercell, relaxed in a fixed cell", "program": "dft", "known_error": "In 25 pure metals the vacancy's energy was 0.3 eV from the measured one on average and up to 1.1 eV off, and five vacancies other than O's in compounds with a gap were 0.2 to 1.1 eV too low; no alloy or metallic compound was checked, and of magnetic compounds only two oxides, whose O vacancies were 0.3 and 0.9 eV too high."}, "notes": ["It is in a supercell of 126 atoms that repeats every 11.6 Å.", "In the compound the chemical potential of N is at most its element's, and wherever it is lower, the vacancy costs less by as much.", "Only the neutral defect was calculated, though in a crystal with a gap a charged one may cost less.", "An element's sites are numbered in the order in which the structure lists them.", "The remaining notes are on the crystal's structure and ground state.", "The gap in r²SCAN is typically 20 to 30% too narrow, by our tests."], "structure": {"cell": {"a": 7.606, "c": 2.906}, "sites": [["Si", "6h", 0.1754, 0.406, 0.25], ["N", "2c", "1/3", "2/3", 0.25], ["N", "6h", 0.3303, 0.2991, 0.25]], "relaxed_in": "r²SCAN", "starting_structure": "a measured one from the Crystallography Open Database"}, "values": {"formation_energy_with_its_atom_put_in_its_element_eV": 5.81, "the_same_with_no_atom_moved_eV": 6.37, "element_as": "N₂ molecules", "change_of_net_moment_muB": 1.0}, "ground_state": {"method": "r²SCAN", "program": "dft", "energy_above_hull_meV_per_atom": 0, "magnetic_order": "none"}, "notes_on_the_results": {"notes": ["Of the sites that DFT relaxed, the cheapest is N2.", "Relaxing moves the nearest atoms: 3 Si by 0.01 to 0.26 Å inwards.", "The crystal's gap in r²SCAN is 4.99 eV, and the vacancy leaves 1.0 electrons in it, about 1.5 eV above the valence band, and 1.0 empty states in it, about 2.9 eV above the valence band, and 2.0 empty states in it, about 3.7 eV above the valence band, and 2.0 empty states in it, about 4.5 eV above the valence band.", "A learned potential (PET-OMat) gave DFT its first guesses, and found no other low minimum by pushing the atoms around this vacancy. Also relaxed: N1, 0.49 eV higher (its largest move is Si's 0.07 Å and its highest filled level lies about 2.8 eV above the valence band)."]}, "run_times": {"this_property": ["The learned potential PET-OMat, relaxations of a supercell with a vacancy (125 atoms, 2 defect positions): 79 s on 16 vCPUs (AMD EPYC).", "r²SCAN relaxation in a fixed cell, 5 runs (9 k-points): from 3.9 min (125 atoms, 4 steps) to 12 min (125 atoms, spin-polarised, 4 steps) on 16 vCPUs, summing to 41 min.", "r²SCAN single point, 7 runs (125 atoms, spin-polarised): from 87 s (9 k-points) to 6.5 min (16 k-points) on 16 vCPUs, summing to 22 min.", "r²SCAN single point, 2 runs (14 atoms): 5 s (81 k-points) and 20 s (144 k-points) on 4 vCPUs (Intel Xeon).", "Together these used 17 vCPU-hours.", "Its runs, timed or not, include those on the perfect crystal, but not any shared ones behind its element's energy."]}}